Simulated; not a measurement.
{"property": "formation energy and charge levels of a defect in a 2D semiconductor or insulator", "host": "monolayer PtS₂ (1T)", "formula": "PtS2", "defect": "an adatom of Ni", "symbol": "Ni_ad", "series": ["Adatoms on monolayer PtS₂, with what is put in changing", "Monolayers with Ni as an adatom, with the host changing"], "method": "Plane-wave PAW DFT in our DFT code, on a free-standing monolayer that repeats only in its plane, with no symmetry and no vibrations. r²SCAN+rVV10 made 119 rough relaxations in a cell of 36 sites at one k-point, from different sites, remade bonds, random moves and net spins, and from the lowest neutral shapes among 120 relaxations in the learned potential PET-MAD and in another. r²SCAN+rVV10 relaxed the lowest few at each charge in the main cell of 75 sites at Γ, and HSE06, which has no dispersion here, relaxed the lowest few of those, and each charge's shape at the next. r²SCAN+rVV10 also tried HSE06's lowest. rev-vdW-DF2 relaxed only r²SCAN+rVV10's lowest, or failing that HSE06's. Each of these three functionals has its own lattice, which is held. Forces were brought under 0.025 eV/Å. The charges from −2 to +2 were tried. The screened hybrid is a single point on HSE06's structure. It is r²SCAN with a share of exact exchange that follows the sheet's calculated screening, from 7% at short range to 100% at long range. Spin–orbit coupling is only in the values that name it, which are single points with any moment along the normal. Each listed charge's lowest state in the main cell was tested by our DFT code's search for lower electronic states. A charged cell is corrected to a lone defect by our own form of the dielectric-slab correction (after Komsa and others, Phys. Rev. X 4, 031044), with r²SCAN+rVV10's static polarisabilities and the far atoms' potentials.", "lab_check_and_known_error": "This kind missed its lab check for levels, sites and ionisation energies, and passed it for the type of doping. The levels were measured by tunnelling in Mo and W dichalcogenides on substrates, while these sheets are free, and are themselves uncertain by 0.1 to 0.35 eV. With spin–orbit shifts added, HSE06's one-electron levels missed 21 measured depths by 0.30 eV on average (14% of the gap, against a mark of 10%), mostly by being shallower, and ordered 87% of clearly different pairs rightly. Its charge transition levels missed 12 by 0.29 eV (15%), the screened hybrid's by 0.27 (14%), and both ordered only 55% rightly. HSE06 had the measured type of doping in 24 of 26 cases, and the site, shape or spin in 10 of 14, some of them measured on thicker crystals, and two hosts' ionisation energies missed by 3% on average. Before doubtful measurements were set aside those were 25 of 29, 10 of 15 and, for three hosts, 6%. No formation energy was checked against a measurement. In r²SCAN+rVV10, and mostly in Mo and W dichalcogenides, a cell about twice as large moved formation energies and levels by 0.02 eV on average (under 1% of the mean energy or gap), though a shallow carrier's can move by 0.2. In that functional VASP repeated 49 formation energies to 0.02 eV on average (0.7% of their mean size), and 99 levels to under 0.01 eV (0.3% of the gap). In 59 cases from across this kind, a search with three times the starts found an HSE06 state that was over 0.1 eV lower (4% of a typical gap) at 10 of 195 charges, by up to 0.85 eV, though at none in a Mo or W dichalcogenide.", "definitions": "A defect counts as named while its guests stay near their sites and no other atom leaves its own by most of a bond. Other defects of the same atoms, such as swaps, weren't searched in full. Charge transition levels are thermodynamic, between the lowest shapes and spins found at each charge, and include the weakly screened energy of charging a sheet in vacuum. Of the band gaps, only the screened hybrid's and G₀W₀'s have that energy too, so a level just beyond another method's edge (a negative depth) can be inside a free sheet's gap. The screened hybrid's depths can be a few tenths of an eV too large, as its gap is mostly wider than G₀W₀'s and lacks spin–orbit coupling. A substrate or a dielectric would narrow the gap, and make donors and acceptors shallower. A carrier spreads over the cell if its mean weight on the outer half of the atoms is over 60% of that on all. A charge that is only such a carrier isn't counted, and a method that doesn't hold a charge has no value for its levels. A defect that is positive at mid-gap acts as a donor, and one that is negative as an acceptor, while a neutral one may still be a deep trap. There two charges are given where a level lies within 0.1 eV, and a neutral defect's spread carrier counts as given up. The screening length is 2π times the in-plane polarisability. One-electron levels are Kohn–Sham eigenvalues above that method's valence band, aligned by the far atoms with no charge correction. They're among the ten bands on either side of the last filled one, less those that spread over the cell. Without spin or spin–orbit coupling each holds two electrons. HSE06's solid reservoirs have r²SCAN+rVV10's cells, which are scaled to its own minimum unless they hold layers, chains or molecules. In a limit that is rich in one of the host's elements, the monolayer sets the other's, and no further compound is considered. A method in which the monolayer is unstable against its elements has no such limits. Heights count from the bent sheet, and nearest atoms are in Å from the defect's middle, with z along the normal. Moments are Hirshfeld's. A small v is a vacancy.", "notes": ["HSE06 suits metals poorly, so its formation energies that rest on metallic Pt are less sure, though the levels don't rest on that. In HSE06, r²SCAN+rVV10 and rev-vdW-DF2 that metal has a cohesion of about 4.9, 6.1 and 5.9 eV an atom.", "The functionals differ over magnetic metals, and HSE06 suits them least, so formation energies from metallic Ni are less sure, though the levels don't rest on that. In HSE06, r²SCAN+rVV10 and rev-vdW-DF2 that metal has 0.9, 0.7 and 0.6 μB, and a cohesion of 3.4, 4.8 and 4.9 eV an atom.", "In HSE06 and r²SCAN+rVV10 neutral Ni_ad is metastable, since the same atoms are lower as another defect, which is described at the end. No barrier between them was calculated, and no other neutral value is of that form.", "Ni_ad(0) is counted, in r²SCAN+rVV10 and the runs that start from it, with another shape. There: One Ni lies 1.05 Å beyond the sheet's outer plane of atoms, in line with a site of Pt along the normal, with 3 S at 2.17 Å and 1 Pt at 2.54 Å.", "Ni_ad(0) has another spin within 0.05 eV in HSE06, so its spin is undecided.", "Ni_ad(0) has opposed moments in HSE06, which favours them, so it may be a broken-symmetry stand-in for the true spin state. Its largest moment is 0.9 μB there, and 0.0 in r²SCAN+rVV10.", "In r²SCAN+rVV10 the level to the charge -2 lies well inside the conduction band, and isn't listed."], "host_values": {"lattice_constants_Å": {"HSE06": [3.525], "r²SCAN+rVV10": [3.524], "rev-vdW-DF2": [3.551]}, "bonds_in_HSE06_Å": {"Pt–S": [2.38]}, "band_gap_eV": {"HSE06": 2.69, "screened hybrid": 3.16, "r²SCAN+rVV10": 2.06, "rev-vdW-DF2": 1.76, "r²SCAN+rVV10 with spin–orbit coupling": 2.02, "G₀W₀ from r²SCAN, on HSE06's structure": 3.03}, "valence_band_from_the_vacuum_eV": {"HSE06": -7.02, "screened hybrid": -7.26, "r²SCAN+rVV10": -6.68, "rev-vdW-DF2": -6.56, "r²SCAN+rVV10 with spin–orbit coupling": -6.6}, "static_screening_length_in_r²SCAN+rVV10_Å": 37.1, "carriers_trapped_by_the_perfect_sheet": {"about": "In the same cells and methods, the sheet with no defect was searched for a pair of holes or of electrons that traps itself, from joined atoms and broken bonds, and in HSE06 for a single carrier, from a few distortions. A positive depth means that they are lower trapped than in the band, and a negative one that the state is metastable. No barrier to trapping was calculated, and none of this was checked against a measurement.", "states": [{"carriers": "an electron", "structure_in_HSE06": "No bond is made or broken. The largest moment is 0.37 μB, on Pt.", "transition": "(0/-1)", "below_the_conduction_band_eV": {"HSE06": -0.29, "screened hybrid": 0.0}}, {"carriers": "a hole", "structure_in_HSE06": "No bond is made or broken. The largest moment is 0.27 μB, on S.", "transition": "(+1/0)", "above_the_valence_band_eV": {"HSE06": -0.38}}]}, "formation_energy_eV_per_formula_unit": {"HSE06": -1.43, "r²SCAN+rVV10": -1.1, "rev-vdW-DF2": -0.99}}, "formation_energy_when_neutral_eV": {"caution": "Some of these results are doubtful; see the notes after them.", "from fcc Ni": {"HSE06": 1.53, "r²SCAN+rVV10": 1.91, "rev-vdW-DF2": 1.69}, "notes_on_the_results": {"caution": ["At the charge 0, r²SCAN+rVV10 has another shape or spin than HSE06, and rev-vdW-DF2 starts from that. At the charge 0 the same atoms were 0.2 eV lower as another defect, in HSE06, which isn't counted."]}}, "energy_released_as_the_free_neutral_atom_joins_the_sheet_eV": {"HSE06": 1.84, "r²SCAN+rVV10": 2.94, "rev-vdW-DF2": 3.19}, "charge_with_the_Fermi_level_at_mid_gap": {"HSE06": "+1", "screened hybrid": "+1 or 0", "r²SCAN+rVV10": "0", "rev-vdW-DF2": "0"}, "charges_stable_within_the_gap": {"HSE06": [1, 0, -1], "screened hybrid": [1, 0, -1]}, "charge_transition_levels": [{"transition": "(+2/+1)", "from_the_vacuum_eV": {"HSE06": -7.52, "screened hybrid": -7.35, "r²SCAN+rVV10": -7.3, "rev-vdW-DF2": -7.38, "r²SCAN+rVV10 with spin–orbit coupling": -7.31}, "above_the_valence_band_eV": {"HSE06": -0.5, "screened hybrid": -0.08, "r²SCAN+rVV10": -0.62, "rev-vdW-DF2": -0.81, "r²SCAN+rVV10 with spin–orbit coupling": -0.71}, "below_the_conduction_band_eV": {"HSE06": 3.19, "screened hybrid": 3.24, "r²SCAN+rVV10": 2.68, "rev-vdW-DF2": 2.57, "r²SCAN+rVV10 with spin–orbit coupling": 2.73}, "notes_on_the_results": {"caution": ["In HSE06 the perfect sheet's own level for trapped holes is deeper than this one or within 0.2 eV of it, so in this step the defect holds them little better, if at all."]}}, {"transition": "(+1/0)", "caution": "Some of these results are doubtful; see the notes after them.", "from_the_vacuum_eV": {"HSE06": -5.47, "screened hybrid": -5.67, "r²SCAN+rVV10": -5.93, "rev-vdW-DF2": -6.27, "r²SCAN+rVV10 with spin–orbit coupling": -5.93}, "above_the_valence_band_eV": {"HSE06": 1.55, "screened hybrid": 1.6, "r²SCAN+rVV10": 0.75, "rev-vdW-DF2": 0.29, "r²SCAN+rVV10 with spin–orbit coupling": 0.67}, "below_the_conduction_band_eV": {"HSE06": 1.14, "screened hybrid": 1.56, "r²SCAN+rVV10": 1.31, "rev-vdW-DF2": 1.47, "r²SCAN+rVV10 with spin–orbit coupling": 1.35}, "notes_on_the_results": {"caution": ["At the charge 0, r²SCAN+rVV10 has another shape or spin than HSE06, and rev-vdW-DF2 starts from that. At the charge 0 the same atoms were 0.2 eV lower as another defect, in HSE06, which isn't counted."]}}, {"transition": "(0/-1)", "caution": "Some of these results are doubtful; see the notes after them.", "from_the_vacuum_eV": {"HSE06": -4.87, "screened hybrid": -5.0, "r²SCAN+rVV10": -4.8, "rev-vdW-DF2": -4.65, "r²SCAN+rVV10 with spin–orbit coupling": -4.75}, "above_the_valence_band_eV": {"HSE06": 2.15, "screened hybrid": 2.26, "r²SCAN+rVV10": 1.88, "rev-vdW-DF2": 1.91, "r²SCAN+rVV10 with spin–orbit coupling": 1.85}, "below_the_conduction_band_eV": {"HSE06": 0.54, "screened hybrid": 0.9, "r²SCAN+rVV10": 0.18, "rev-vdW-DF2": -0.15, "r²SCAN+rVV10 with spin–orbit coupling": 0.17}, "notes_on_the_results": {"caution": ["At the charge -1 the adatom has sunk in and pushed the atom under it towards the other face, nearly as a split interstitial, so this level may join two forms. At the charge 0, r²SCAN+rVV10 has another shape or spin than HSE06, and rev-vdW-DF2 starts from that. At the charge 0 the same atoms were 0.2 eV lower as another defect, in HSE06, which isn't counted. At the charge -1 the same atoms were 0.4 eV lower as another defect, in r²SCAN+rVV10's rough search, which may be this same form."]}}], "agreement_of_the_methods": "HSE06, r²SCAN+rVV10 and rev-vdW-DF2 agree on the sign of the formation energy from the elements, and span 0.38 eV, or 20% of the largest. HSE06, screened hybrid, r²SCAN+rVV10 and rev-vdW-DF2 disagree on its charge at mid-gap, though a level lies close to there. From the vacuum, the 4 functionals' (+2/+1) levels span 0.22 eV, or 8% of HSE06's gap. From the vacuum, the 4 functionals' (+1/0) levels span 0.80 eV, or 30% of HSE06's gap. From the vacuum, the 4 functionals' (0/-1) levels span 0.35 eV, or 13% of HSE06's gap.", "states": [{"charge": 2, "method": "HSE06", "net_spin_μB": 2, "structure": "One Ni lies 1.28 Å beyond the sheet's outer plane of atoms, in line with a site of Pt along the normal, with 3 S at 2.32 Å and 1 Pt at 2.68 Å.", "largest_moments_μB": ["Ni 1.58"], "Bader_charges_e": ["Ni +0.96"], "one_electron_levels_in_the_gap_eV": {"HSE06": ["2.11: up, empty, 49% on S, 34% on Pt, 18% on Ni", "2.42 (×2): up, empty, 59% on S, 37% on Pt", "2.54 (×2): up, empty, 60% on S, 39% on Pt", "1.22 (×2): down, empty, 65% on Ni, 25% on S, 10% on Pt", "2.21: down, empty, 51% on S, 36% on Pt, 13% on Ni", "2.47 (×2): down, empty, 59% on S, 36% on Pt, 5% on Ni", "2.61 (×2): down, empty, 59% on S, 38% on Pt"], "r²SCAN+rVV10 with spin–orbit coupling": ["0.37: empty", "0.43: empty", "1.53: empty", "1.60: empty", "1.64: empty", "1.70 (×2): empty", "1.75: empty", "1.78: empty", "1.83 (×2): empty", "1.87: empty"]}, "charge_correction_eV": 3.5, "nearest_atoms": ["Ni 0.00 0.00 2.51", "S 0.00 1.95 1.25", "S 1.69 -0.97 1.25", "S -1.69 -0.97 1.25", "Pt 0.00 0.00 -0.17"], "next_states_found": [{"higher_by_eV": {"HSE06": 0.09}, "net_spin_μB": 2, "structure": "One Ni lies 1.32 Å beyond the sheet's outer plane of atoms, in line with a site of S on the sheet's far side along the normal, with 3 S at 2.31 Å."}]}, {"charge": 1, "method": "HSE06", "net_spin_μB": 1, "structure": "One Ni lies 1.28 Å beyond the sheet's outer plane of atoms, in line with a site of Pt along the normal, with 3 S at 2.35 Å and 1 Pt at 2.66 Å.", "largest_moments_μB": ["Ni 0.97"], "Bader_charges_e": ["Ni +0.65"], "one_electron_levels_in_the_gap_eV": {"HSE06": ["2.42: up, empty, 53% on S, 38% on Pt, 9% on Ni", "2.65 (×2): up, empty, 60% on S, 38% on Pt", "0.31: down, filled, 52% on Ni, 39% on S, 9% on Pt", "2.45: down, empty, 54% on S, 38% on Pt, 8% on Ni", "2.56: down, empty, 57% on S, 37% on Pt, 6% on Ni", "2.66 (×2): down, empty, 59% on S, 38% on Pt"], "r²SCAN+rVV10 with spin–orbit coupling": ["0.07: filled", "0.21: filled", "0.59: filled", "1.22: empty", "1.74 (×2): empty", "1.86: empty", "1.90 (×2): empty", "1.94 (×2): empty"]}, "charge_correction_eV": 0.9, "nearest_atoms": ["Ni 0.00 0.00 2.48", "S 1.71 -0.97 1.19", "S -1.71 -0.97 1.19", "S 0.00 1.97 1.20", "Pt 0.00 0.00 -0.18"], "next_states_found": [{"higher_by_eV": {"HSE06": 0.12}, "net_spin_μB": 1, "structure": "One Ni lies 1.33 Å beyond the sheet's outer plane of atoms, in line with a site of S on the sheet's far side along the normal, with 3 S at 2.35 and 2.37 (×2) Å."}, {"higher_by_eV": {"HSE06": 1.18}, "net_spin_μB": 3, "structure": "One Ni lies 0.52 Å beyond the sheet's outer plane of atoms, in a hollow, with 3 S at 2.23 (×2) and 2.39 Å and 1 Pt at 2.46 Å. Of the host's atoms, these have drawn apart: Pt–S from 2.38 to 3.34 Å (×2)."}]}, {"charge": 0, "method": "HSE06", "net_spin_μB": 0, "structure": "One Ni lies 1.00 Å beyond the sheet's outer plane of atoms, in a hollow, with 3 S at 2.18 and 2.40 (×2) Å and 1 Pt at 2.52 Å. Of the host's atoms, these have drawn apart: Pt–S from 2.38 to 3.10 Å.", "largest_moments_μB": ["Ni 0.90", "Pt -0.37", "S -0.30"], "Bader_charges_e": ["Ni +0.58"], "one_electron_levels_in_the_gap_eV": {"HSE06": ["0.07: up, filled, 66% on S, 30% on Pt", "0.24 (×2): up, filled, 64% on S, 18% on Ni, 17% on Pt", "2.39: up, empty, 55% on S, 42% on Pt", "2.62: up, empty, 54% on S, 39% on Pt, 7% on Ni", "0.26: down, filled, 44% on Ni, 34% on S, 22% on Pt", "0.50: down, filled, 44% on Ni, 43% on S, 13% on Pt", "0.92: down, filled, 56% on S, 33% on Pt, 10% on Ni", "2.62: down, empty, 55% on S, 39% on Pt, 7% on Ni"], "r²SCAN+rVV10 with spin–orbit coupling": ["0.00 (×2): filled", "0.18 (×2): filled", "0.25 (×2): filled", "0.71 (×2): filled", "0.80 (×2): filled", "0.86 (×2): filled", "1.88 (×2): empty"]}, "nearest_atoms": ["Ni 0.00 0.00 2.20", "S 0.00 2.09 1.58", "S -1.68 -1.32 1.10", "S 1.68 -1.32 1.10", "Pt 0.00 -0.38 -0.29"], "next_states_found": [{"higher_by_eV": {"HSE06": 0.05}, "net_spin_μB": 2, "structure": "One Ni lies 1.02 Å beyond the sheet's outer plane of atoms, in line with a site of Pt along the normal, with 3 S at 2.23 and 2.38 (×2) Å and 1 Pt at 2.56 Å. Of the host's atoms, these have drawn apart: Pt–S from 2.38 to 3.09 Å."}, {"higher_by_eV": {"HSE06": 0.14}, "net_spin_μB": 2, "structure": "One Ni lies 1.31 Å beyond the sheet's outer plane of atoms, in line with a site of S on the sheet's far side along the normal, with 3 S at 2.27 and 2.34 (×2) Å."}]}, {"charge": -1, "method": "HSE06", "net_spin_μB": 1, "structure": "One Ni lies 0.40 Å beyond the sheet's outer plane of atoms, in a hollow, with 3 S at 2.20 (×2) and 2.33 Å and 1 Pt at 2.58 Å. Of the host's atoms, these have drawn apart: Pt–S from 2.38 to 3.51 Å (×2). The sheet bends by 0.2 Å across the cell.", "largest_moments_μB": ["Ni 0.93"], "Bader_charges_e": ["Ni +0.56"], "one_electron_levels_in_the_gap_eV": {"HSE06": ["0.06: up, filled, 73% on S, 22% on Pt, 6% on Ni", "0.11: up, filled, 66% on S, 24% on Pt, 10% on Ni", "0.29: up, filled, 56% on S, 25% on Ni, 18% on Pt", "0.33: up, filled, 45% on S, 29% on Ni, 26% on Pt", "0.52: up, filled, 60% on S, 22% on Pt, 18% on Ni", "0.68: up, filled, 60% on S, 34% on Pt, 6% on Ni", "0.94: up, filled, 53% on S, 36% on Pt, 12% on Ni", "0.08: down, filled, 70% on S, 28% on Pt", "0.21: down, filled, 59% on S, 26% on Ni, 16% on Pt", "0.28: down, filled, 63% on Ni, 25% on S, 11% on Pt", "0.49: down, filled, 49% on S, 27% on Pt, 23% on Ni", "0.67: down, filled, 43% on S, 31% on Ni, 26% on Pt", "0.77: down, filled, 53% on S, 24% on Ni, 23% on Pt", "1.16: down, filled, 39% on Ni, 33% on S, 28% on Pt", "2.68: down, empty, 57% on S, 40% on Pt"], "r²SCAN+rVV10 with spin–orbit coupling": ["0.03 (×2): filled", "0.05: filled", "0.19: filled", "0.23: filled", "0.32 (×2): filled", "0.44: filled", "0.54: filled", "0.57: filled", "0.61: filled", "0.71: filled", "0.80: filled", "0.92: filled", "1.27: filled", "1.84: empty", "1.94: empty", "1.99: empty"]}, "charge_correction_eV": 0.8, "nearest_atoms": ["Ni 0.00 0.00 1.51", "S 1.71 -1.39 1.48", "S -0.35 2.17 1.48", "S -1.90 -1.10 0.74", "Pt -0.54 -0.31 -0.99", "S 1.48 0.85 -1.39", "Pt 3.17 -0.22 0.00", "Pt 1.39 2.85 0.00", "S 3.15 1.82 1.18"], "next_states_found": [{"higher_by_eV": {"HSE06": 0.16}, "net_spin_μB": 1, "structure": "One Ni lies 0.84 Å beyond the sheet's outer plane of atoms, in a hollow, with 3 S at 2.16 and 2.42 (×2) Å and 1 Pt at 2.46 Å. Of the host's atoms, these have drawn apart: Pt–S from 2.38 to 3.34 Å. The sheet bends by 0.2 Å across the cell."}]}], "lowest_neutral_shapes_of_the_search": [{"method": "r²SCAN+rVV10, roughly, in the small cell", "above_the_lowest_eV": 0.0, "net_spin_μB": 0, "structure": "One Ni lies 1.06 Å beyond the sheet's outer plane of atoms, in line with a site of Pt along the normal, with 3 S at 2.18 Å and 1 Pt at 2.54 Å."}, {"method": "r²SCAN+rVV10, roughly, in the small cell", "above_the_lowest_eV": 0.16, "net_spin_μB": 0, "structure": "One Ni lies 0.88 Å beyond the sheet's outer plane of atoms, in a hollow, with 3 S at 2.06 and 2.33 (×2) Å and 1 Pt at 2.42 Å. Of the host's atoms, these have drawn apart: Pt–S from 2.39 to 3.09 Å."}, {"method": "r²SCAN+rVV10, roughly, in the small cell", "above_the_lowest_eV": 0.22, "net_spin_μB": 0, "structure": "One Ni lies 0.95 Å beyond the sheet's outer plane of atoms, in line with a site of S on the sheet's far side along the normal, with 3 S at 2.16 Å and 3 Pt at 3.01 Å."}, {"method": "r²SCAN+rVV10, roughly, in the small cell", "above_the_lowest_eV": 1.19, "net_spin_μB": 0, "structure": "One Ni lies 1.91 Å beyond the sheet's outer plane of atoms, in line with a site of S along the normal, with 1 S at 1.93 Å."}], "the_same_neutral_atoms_as_another_defect": {"lower_by_eV": {"HSE06": 0.2, "r²SCAN+rVV10": 0.14}, "method": "HSE06", "net_spin_μB": 2, "structure": "One Pt lies 1.31 Å along the normal and 0.30 Å sideways from a site of Pt, with 3 S at 2.25 (×2) and 2.27 Å and 1 Ni at 2.52 Å. From it, that site's other neighbours are 3 S at 3.19 and 3.69 (×2) Å. One Ni lies 1.18 Å along the normal and 0.13 Å sideways from a site of Pt, with 3 S at 2.27 Å and 1 Pt at 2.52 Å."}, "run_times": ["r²SCAN+rVV10 single point in our DFT code (36 atoms): 13 s on 4 vCPUs (AMD EPYC).", "r²SCAN+rVV10 rough relaxations of the search, up to eight in turn, in our DFT code, 23 runs (37 atoms): 35 to 1,736 s each on 4 vCPUs (AMD EPYC, Intel Xeon).", "relaxations with a learned potential, and not DFT (37 atoms): 15 s on one shared H100.", "relaxations with the learned potential PET-MAD, and not DFT (37 atoms): 101 s on 16 vCPUs (AMD EPYC).", "r²SCAN+rVV10 single point in our DFT code, 6 runs (75 to 76 atoms): 23 to 418 s each on 16 vCPUs (AMD EPYC, Intel Xeon).", "r²SCAN+rVV10 relaxation in our DFT code, 17 runs (76 atoms): 57 to 548 s each on 16 vCPUs (AMD EPYC, Intel Xeon).", "HSE06 single point in our DFT code (75 atoms): 12 s on one H200.", "HSE06 relaxation in our DFT code, 16 runs (76 atoms): 14 to 24 s each on one H100.", "HSE06 relaxation in our DFT code (76 atoms): 9 s on one H200.", "r²SCAN+rVV10 search for a lower electronic state in our DFT code, 5 runs (76 atoms): 127 to 487 s each on 16 vCPUs (AMD EPYC, Intel Xeon).", "HSE06 search for a lower electronic state in our DFT code, 6 runs (76 atoms): 29 to 44 s each on one H100.", "screened hybrid single point in our DFT code (75 atoms): 20 s on one H200.", "screened hybrid single point with a search for a lower electronic state in our DFT code, 4 runs (76 atoms): 69 to 112 s each on one H100.", "rev-vdW-DF2 single point in our DFT code (75 atoms): 12 s on 16 vCPUs (AMD EPYC).", "rev-vdW-DF2 relaxation with a search for a lower electronic state in our DFT code, 4 runs (76 atoms): 62 to 233 s each on 16 vCPUs (AMD EPYC, Intel Xeon).", "r²SCAN+rVV10 spin–orbit single point in our DFT code (75 atoms): 12 s on one H200.", "r²SCAN+rVV10 spin–orbit single point with a search for a lower electronic state in our DFT code, 4 runs (76 atoms): 15 to 48 s each on one H100."]}